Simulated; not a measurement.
{"step": "AlH2(N(CH3)2)* → AlH(N(CH3)2)* + H*", "face": "γ-TiAl(110)", "about": "Part of a network of reactions for the thermal atomic layer deposition of TiAl on itself. The slab was cut from the crystal at rev-vdW-DF2's lattice (a = 2.808, c = 4.064 Å), and is 8.4 Å thick, with its lowest 57% of atoms held and Al outermost. Its indices are those of the usual four-atom cell, whose a is √2 times that one. In rev-vdW-DF2 it had the lowest surface energy, by only 1 to 3%, of 8 endings of 5 low-index faces that aren't polar, each in its smallest cell, at chemical potentials midway between those of the film's equilibria with its two neighbouring solids. In rev-vdW-DF2's tests of this slab with Cl, CO and an adatom, a finer k-mesh than the energies' moved an energy of adsorption by up to 0.02 eV (1.3%), a wider cell (where the site was the same) by 0.02 eV (1.4%), and more held layers by 0.09 eV (6.0%), where the percentages are of those energies' mean size. The film is taken to be this form of the crystal, though it may grow in another, or be amorphous. The clean slab has no moment in rev-vdW-DF2, but r²SCAN+rVV10 has a magnetic state that is 5 meV an atom lower, which isn't used.", "method": "Plane-wave PAW DFT in our DFT code. rev-vdW-DF2 made the structures and vibrations, from starts that learned potentials proposed, and r²SCAN+rVV10, optB88-vdW and RPBE are single points on those structures. optB88-vdW is close kin to rev-vdW-DF2, so their agreement shows little, and RPBE has no dispersion, so it binds large fragments too weakly. A star marks what is adsorbed. Each fragment is alone in its cell on a clean face, where a film that grows is crowded and rough. Energies are electronic, with no zero-point energy unless they say so. The slab is Al48Ti36, with its lowest 48 atoms held, in a cell of 1.37 nm² by 25 Å, with a dipole correction. Its k-mesh is 2×2 shifted for structures and 3×3 for energies, which are extrapolated from a Gaussian smearing of 0.2 eV. Each energy had a search for lower electronic states. rev-vdW-DF2's also tested for a magnet, and the other methods have spin only where it found one. Wavenumbers are with the slab held still, so by the reduced mass the stretch of a bond to one of its atoms is too low, by up to about half where that atom is much the lighter. Reactants and products are each at their lowest found, and apart, from runs that aren't among those timed here. Free molecules and solids were relaxed in rev-vdW-DF2 too, in cells and meshes of their own, and each method has one cutoff for them and the slab. Atoms count as bonded within 1.22 times the sum of their covalent radii plus 0.1 Å, and hollows of different stacking aren't told apart.", "search": "The learned potential PET-MAD began 18 scans and 40 guesses with the bonds half made, and refined the lowest, which it also tried at 24 other places. Another learned potential climbed from 32 copies of the lowest tops. DFT tried 4 of the lowest paths, and a lower one may exist. Moves between sites and conformers are taken to be faster than the step. One calculator jumped between all these structures, which is the likely cause of any warning on its trajectory's energy.", "known_errors": ["Against 15 barriers of small molecules on Ru, Rh, Ir and NiAl, derived from measurements (three are those of functionals that match molecular beams, one of them RPBE), the mean absolute error was 0.41 eV (46% of the mean size) in rev-vdW-DF2, 0.50 (55%) in r²SCAN+rVV10, 0.35 (39%) in optB88-vdW and 0.16 (18%) in RPBE. On average rev-vdW-DF2 put the 7 from the gas 0.56 eV (77%) too low, the 5 splittings on the surface 0.29 eV (31%) too low and the 3 recombinations 0.28 eV (22%) too high. In rev-vdW-DF2, 29 differences between them of over 0.2 eV (0.87 on average) were 58% off, and 86% had the right sign. So rev-vdW-DF2 missed our pass mark (0.2 eV and 25%, with differences under 50% off and 85% right in sign). RPBE met it. Trends between faces are barely tested. No measured case had a halogen, a precursor or a large ligand, or was on Mo or a silicide.", "In all 26 whole reactions that were checked against tabulated enthalpies (of metal halides, carbonyls and RuO₄), all four methods put the way from the gaseous precursor to the film too far uphill, by a mean 1.6 to 1.9 eV a molecule (47% to 57% of the mean size). Their spread doesn't show this error, and how it's shared among the steps is unknown.", "A random 162 steps were searched again on PET-MAD alone, about three times as hard and from another seed. In rev-vdW-DF2 its top was over 0.1 eV lower (about 14% of a typical barrier) in 24, and that much higher in 11. Only 10 of the lower ones were converged saddles that lead to the products, and those were at most 0.5 eV lower.", "As a test of the program alone, VASP made r²SCAN+rVV10 single points on the same structures for 1099 steps of smaller fragments without spin. Its barriers differed from our DFT code's by a mean 0.004 eV (0.6% of their mean size), and by at most 0.03."], "outcome": "The top is a saddle that was converged on DFT's forces, with a negative curvature along its mode. DFT relaxations from its two sides gave the structures before and after it. Those could stop at 0.05 eV/Å, so either may be a shelf and no true minimum. The saddle's mode hardly changes the reacting Al–H distance, so it's mainly another motion, such as a turn, a slide or an approach to the slab.", "top_above_the_reactants_eV": {"rev-vdW-DF2": 0.12, "r²SCAN+rVV10": 0.14, "optB88-vdW": 0.17, "RPBE": 0.26, "range": "0.14 eV, 81% of their mean size (0.05 eV without RPBE)"}, "top_above_the_free_molecule_eV": {"rev-vdW-DF2": -2.15, "r²SCAN+rVV10": -2.41, "optB88-vdW": -2.08, "RPBE": -1.22, "range": "1.19 eV, 61% of their mean size (0.33 eV without RPBE)", "signs": "agree"}, "reaction_energy_eV": {"rev-vdW-DF2": -0.46, "r²SCAN+rVV10": -0.49, "optB88-vdW": -0.4, "RPBE": -0.36, "range": "0.13 eV, 30% of their mean size (0.09 eV without RPBE)", "signs": "agree"}, "rates": {"about": "By transition-state theory, at kT/h over the highest in free energy of the top and the two sides, with no tunnelling, diffusion or count of equivalent paths. Where two fragments meet, a constant is per site, and is to be multiplied by both coverages. The adsorbate's atoms vibrate harmonically on a rigid slab, with imaginary modes and those under 50 cm⁻¹ raised to that, which understates the entropy of what is loosely bound.", "°C": [200, 300, 400], "forward": {"rev-vdW-DF2_zero_point_change_to_the_top_eV": -0.02, "rev-vdW-DF2_prefactor_over_the_top_at_300_°C_per_s": "6.4e+12", "log10_rate_constant_per_s": {"rev-vdW-DF2": [11.7, 11.9, 12.1], "r²SCAN+rVV10": [11.5, 11.8, 11.9], "optB88-vdW": [11.2, 11.5, 11.7], "RPBE": [10.2, 10.6, 11.0], "range": [1.5, 1.3, 1.1], "range_without_RPBE": [0.5, 0.4, 0.4]}}, "backward": {"rev-vdW-DF2_zero_point_change_to_the_top_eV": 0.0, "rev-vdW-DF2_prefactor_over_the_top_at_300_°C_per_s": "3.6e+12", "log10_rate_constant_per_s": {"rev-vdW-DF2": [6.3, 7.4, 8.2], "r²SCAN+rVV10": [5.9, 7.1, 7.9], "optB88-vdW": [6.4, 7.5, 8.2], "RPBE": [5.8, 7.0, 7.8], "range": [0.6, 0.5, 0.4], "range_without_RPBE": [0.5, 0.4, 0.3]}}, "from_the_gas": {"about": "Of an ideal gas that is trapped at every collision, and then either leaves or takes this step, on 15 sites a nm².", "collisions_per_site_and_s_at_10_Pa": [9400.0, 8600.0, 7900.0], "log10_chance_per_collision": {"rev-vdW-DF2": [0.0, 0.0, 0.0], "r²SCAN+rVV10": [0.0, 0.0, 0.0], "optB88-vdW": [0.0, 0.0, 0.0], "RPBE": [0.0, 0.0, 0.0], "range": [0.0, 0.0, 0.0], "range_without_RPBE": [0.0, 0.0, 0.0]}}}, "in_rev-vdW-DF2": {"apart": {"AlH2(N(CH3)2)*": "Al to 4 Al and 1 Ti; N to 1 Al; H to 1 Al", "AlH(N(CH3)2)*": "Al to 4 Al and 1 Ti; N to 1 Al", "H*": "H to 1 Al and 2 Ti"}, "along_the_path": {"before": {"eV_against_the_top_on_the_structures_mesh": -0.01, "parting_Al1–H11_Å": 1.89, "bonded": "Al to 4 Al and 1 Ti; N to 1 Al; H to 1 Al and 2 Ti; H to 1 Al"}, "top": {"eV_against_the_top_on_the_structures_mesh": 0.0, "parting_Al1–H11_Å": 1.92, "bonded": "Al to 4 Al and 1 Ti; N to 1 Al; H to 1 Al and 2 Ti"}, "after": {"eV_against_the_top_on_the_structures_mesh": -0.48, "parting_Al1–H11_Å": 2.36, "bonded": "Al to 3 Al and 1 Ti; N to 1 Al; H to 1 Al and 2 Ti"}}, "at_the_top": {"bonds_to_the_slab_Å": {"Al1–Ti(s)": [2.61], "Al1–Al(s)": [2.73, 2.84, 2.96, 3.05], "N6–Al(s)": [2.05], "H11–Ti(s)": [1.86, 1.88], "H11–Al(s)": [1.88]}, "own_bonds_Å": {"Al1–N6": 1.98, "C2–N6": 1.48, "N6–C7": 1.48, "Al1–H11": 1.92, "Al1–H12": 1.68}, "bader_charge_e": -1.29, "bader_charges_e": {"Al1": 1.27, "C2": 0.28, "N6": -1.49, "C7": 0.29}, "work_function_eV": {"clean": 4.29, "with_it": 3.74}, "d_band_centre_of_the_bonded_atoms_when_clean_eV": 1.13, "largest_move_of_a_slab_atom_Å": 0.45, "wavenumbers_cm-1": "234i 81 113 119 189 198 225 239 271 278 344 427 495 654 712 882 1019 1076 1091 1138 1202 1233 1360 1387 1413 1417 1435 1439 1456 1487 2898 2900 2955 2960 2969 2992", "structure_Å": "Al1 0.00 0.00 1.31; C2 1.21 2.12 2.87; H3 0.69 1.89 3.82; H4 2.11 2.71 3.11; H5 0.54 2.75 2.25; N6 1.56 0.88 2.15; C7 2.41 0.04 3.03; H8 3.35 0.57 3.28; H9 1.88 -0.19 3.98; H10 2.67 -0.90 2.53; H11 0.56 1.12 -0.13; H12 -1.31 0.73 2.07; Ti(s) 0.11 -0.27 -1.28; Al(s) 2.39 1.15 0.30; Al(s) -2.17 1.12 0.09; Al(s) -2.05 -1.65 -0.05; Al(s) 2.13 -1.72 -0.04; Ti(s) 0.07 2.50 -1.31"}}, "notes": ["No barrier was sought between the gas and its adsorbed state."], "run_times": ["a search for a fragment's poses with the learned potential PET-MAD (96 atoms): 486 s on 16 vCPUs (AMD EPYC).", "a search for a step's saddles with the learned potential PET-MAD (96 atoms): 1,233 s on 16 vCPUs (AMD EPYC).", "rev-vdW-DF2 search for a saddle and its ends in our DFT code, with the learned potential PET-MAD choosing the steps, 2 runs (96 atoms): 454 to 3,186 s each on 16 vCPUs (Intel Xeon).", "rev-vdW-DF2 relaxation of a slab in our DFT code (84 atoms): 24 s on 16 vCPUs (AMD EPYC).", "rev-vdW-DF2 single point on a slab in our DFT code, with a search for lower electronic states, 3 runs (84 to 96 atoms): 22 to 299 s each on 16 vCPUs (AMD EPYC).", "r²SCAN+rVV10 single point on a slab in our DFT code, with a search for lower electronic states, 2 runs (84 to 96 atoms): 85 to 143 s each on 16 vCPUs (AMD EPYC).", "optB88-vdW single point on a slab in our DFT code, with a search for lower electronic states, 2 runs (84 to 96 atoms): 35 to 49 s each on 16 vCPUs (AMD EPYC).", "RPBE single point on a slab in our DFT code, with a search for lower electronic states, 2 runs (84 to 96 atoms): 26 to 46 s each on 16 vCPUs (AMD EPYC, Intel Xeon).", "searches for saddles and their ends with a learned potential, and not DFT (96 atoms): 29 s on one shared H100.", "rev-vdW-DF2 force constants of an adsorbate by finite differences in our DFT code, 2 runs (96 atoms): 443 to 1,140 s each on 16 vCPUs (AMD EPYC, Intel Xeon)."]}